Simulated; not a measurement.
{"material": "amorphous Si₆₉Ca₃₁ oxide", "family": "silicate glasses and oxynitrides", "design": {"base": "Si", "second": "Ca", "second_percent": 31, "third": null, "third_percent": 0, "fourth": null, "fourth_percent": 0, "nitrogen": 0}, "nominal_atomic_percent": {"Ca": 11.52, "O": 62.83, "Si": 25.65}, "method": "One cell of this glass, which learned potentials quenched from the melt and DFT then relaxed. One cell's values scatter about the glass's. Springs kept the hot anions from pairing. So fast a quench leaves more disorder than a real glass has, and the composition may really crystallise or unmix. VASP then calculated the cells in r²SCAN+rVV10 at one k-point, without spin. A cell counts as relaxed if no force is over 0.15 eV/Å. A learned potential proposes how the ions follow a strain or a field, and directions in which it slides are pinned. That can leave one cell's modulus a fifth too high. The moduli are Voigt's averages, an upper bound. Neighbours are counted within 1.32 times the cation's usual distance to its three nearest anions, and their means are over the cations. The mean bond length averages each kind of bond's median. The formation energy is from the elements' crystals and molecules, whose runs had their own cutoff and k-meshes, with no correction. The electrons' responses are plain r²SCAN's. The spectrum is of independent electrons on a finer mesh, with the empty bands raised by HSE06's shift. Tauc's line is fitted where α is 30,000 to 200,000 per cm, and no gap is given where it ends well below the cells' lowest transitions. The index is at 633 nm, from ε∞ in a finite field, with that spectrum's dispersion.", "check_against_measurements": {"summary": "Against measurements on dense films and bulk glasses of oxides and oxynitrides, this method's mean error, and its root-mean-square error in a change, were: density 1% low and 5% (45 cases); Young's modulus 18% low and 21% (29 cases); index 1% high and 3% (34 cases); dielectric constant κ 3% low and 37% (76 cases); Tauc gap 13% low and 23% (31 cases, and 1 with no value). Over amorphous materials of all sorts, they were 1% high and 2% for 50 bond lengths, and 1% high and 13% for 53 coordination numbers. No formation energy or thermal conductivity was compared.", "properties": {"density": {"bar": "met", "least_change_taken_as_resolved": "12%"}, "Young's modulus": {"bar": "missed, with an error in a change of 21% (23% among films), against a bar of 11% and 64% for predicting no change", "least_change_taken_as_resolved": "26%"}, "refractive index": {"bar": "missed, with an error in a change of 4.1% among films, against a bar of 3.5% and 19% for predicting no change", "least_change_taken_as_resolved": "7%"}, "dielectric constant κ": {"bar": "missed, with an error in a change of 37% (45% among films), against a bar of 15% and 90% for predicting no change", "least_change_taken_as_resolved": "45%"}, "Tauc gap": {"bar": "missed, with an error in a change of 23%, against a bar of 9% and 39% for predicting no change", "least_change_taken_as_resolved": "26%"}, "mean bond length": {"bar": "missed, with an error in a change of 2.7% among films, against a bar of 2% and 22% for predicting no change", "least_change_taken_as_resolved": "4%"}, "mean coordination number": {"bar": "missed, with an error in a change of 13% (15% among films), against a bar of 10% and 69% for predicting no change", "least_change_taken_as_resolved": "17%"}}}, "atoms_in_the_cell": {"Ca": 12, "O": 64, "Si": 26}, "density_g_per_cm3": 2.537, "youngs_modulus_gpa": 72.595, "mean_coordination": 4.5, "mean_bond_length_angstrom": 1.915, "formation_energy_ev_per_atom": -3.119, "static_dielectric_constant": 6.204, "refractive_index": 1.56, "tauc_gap_ev": 6.481, "bulk_modulus_gpa": 51.696, "shear_modulus_gpa": 28.672, "electronic_dielectric_constant": 2.4, "hse06_gap_between_levels_at_gamma_ev": 5.453, "failures": [], "structure_from_the_learned_potential": {"cubic_cell_side_angstrom": 11.368, "positions_angstrom": {"Ca": [[1.768, 8.425, 10.071], [11.351, 2.008, 2.555], [3.805, 6.816, 7.591], [8.4, 10.128, 9.85], [6.585, 3.589, 10.262], [7.496, 6.178, 0.863], [8.075, 11.35, 6.329], [5.301, 3.263, 6.385], [10.433, 1.989, 10.914], [6.579, 7.3, 5.75], [10.232, 7.811, 0.673], [0.983, 0.486, 5.363]], "O": [[2.702, 8.891, 8.156], [0.093, 11.229, 3.437], [9.611, 0.518, 9.155], [8.418, 5.546, 7.822], [7.053, 0.257, 4.093], [7.359, 9.378, 5.265], [2.084, 6.375, 9.246], [9.053, 7.089, 2.428], [10.883, 6.373, 8.594], [10.368, 8.371, 7.065], [4.7, 1.534, 3.949], [3.767, 3.251, 2.314], [6.853, 2.814, 4.348], [0.559, 7.04, 5.24], [3.497, 4.613, 6.739], [10.274, 0.932, 6.553], [8.281, 4.894, 3.506], [2.778, 9.066, 3.424], [6.999, 10.742, 8.328], [5.762, 4.637, 0.983], [6.839, 3.535, 8.006], [9.444, 2.989, 8.202], [1.39, 4.495, 5.09], [7.755, 11.104, 0.639], [1.857, 0.07, 7.694], [6.896, 9.435, 2.588], [0.633, 6.128, 0.784], [4.98, 10.027, 4.206], [6.072, 1.159, 6.728], [9.295, 6.852, 5.072], [6.135, 7.022, 7.886], [9.504, 9.834, 2.169], [1.962, 6.043, 3.09], [3.128, 5.137, 0.776], [10.81, 8.69, 9.797], [0.428, 8.796, 2.314], [7.011, 5.849, 10.097], [1.923, 2.393, 6.6], [8.536, 7.811, 8.87], [5.394, 1.337, 9.382], [1.995, 1.898, 3.848], [10.845, 5.379, 3.541], [10.494, 9.167, 4.617], [1.004, 4.519, 7.659], [4.295, 2.954, 11.076], [6.579, 1.676, 1.955], [2.153, 10.037, 0.824], [4.229, 7.863, 5.519], [0.305, 4.483, 10.159], [4.386, 10.863, 7.888], [9.604, 5.727, 0.043], [3.302, 0.692, 1.921], [3.242, 0.445, 10.731], [2.564, 7.667, 1.155], [8.601, 3.792, 5.91], [8.06, 2.241, 11.146], [2.834, 10.142, 5.77], [8.09, 8.595, 0.332], [2.974, 2.263, 8.932], [9.342, 1.414, 1.887], [6.353, 5.115, 5.347], [0.927, 1.062, 0.622], [10.986, 3.616, 1.086], [0.328, 1.889, 8.702]], "Si": [[3.361, 1.86, 3.052], [8.026, 9.715, 1.468], [1.773, 1.661, 8.063], [10.191, 1.515, 8.048], [8.306, 3.95, 7.518], [2.31, 0.313, 0.707], [0.871, 5.758, 4.26], [10.519, 7.844, 5.548], [7.429, 6.524, 8.721], [6.271, 1.577, 3.528], [3.983, 1.716, 10.079], [10.966, 4.924, 0.215], [4.313, 4.021, 1.004], [2.027, 4.063, 6.512], [7.527, 4.221, 4.767], [7.971, 1.355, 1.101], [3.733, 9.168, 4.759], [10.163, 7.793, 8.608], [2.994, 10.26, 7.418], [2.035, 8.945, 2.026], [5.766, 0.346, 8.063], [0.8, 5.457, 8.951], [6.579, 10.051, 4.061], [10.779, 9.839, 3.162], [9.378, 6.088, 3.587], [2.1, 6.124, 1.477]]}}, "structure_relaxed_by_dft": {"cubic_cell_side_angstrom": 11.352, "positions_angstrom": {"Ca": [[1.76, 8.425, 10.068], [11.315, 2.017, 2.572], [3.796, 6.807, 7.599], [8.408, 10.113, 9.832], [6.578, 3.575, 10.237], [7.487, 6.171, 0.852], [8.079, 11.33, 6.313], [5.289, 3.255, 6.367], [10.422, 1.989, 10.909], [6.553, 7.283, 5.739], [10.214, 7.806, 0.661], [0.989, 0.48, 5.352]], "O": [[2.697, 8.875, 8.153], [0.101, 11.208, 3.421], [9.612, 0.523, 9.157], [8.409, 5.549, 7.797], [7.046, 0.248, 4.088], [7.349, 9.354, 5.265], [2.082, 6.366, 9.249], [9.032, 7.094, 2.424], [10.866, 6.36, 8.593], [10.349, 8.358, 7.059], [4.692, 1.541, 3.96], [3.758, 3.252, 2.317], [6.867, 2.8, 4.329], [0.561, 7.043, 5.228], [3.502, 4.613, 6.737], [10.274, 0.933, 6.549], [8.277, 4.879, 3.482], [2.762, 9.049, 3.428], [7.014, 10.731, 8.305], [5.768, 4.628, 0.992], [6.835, 3.534, 7.98], [9.439, 2.993, 8.194], [1.395, 4.496, 5.079], [7.737, 11.086, 0.631], [1.861, 0.074, 7.698], [6.881, 9.414, 2.585], [0.63, 6.123, 0.781], [4.968, 10.016, 4.206], [6.07, 1.158, 6.707], [9.279, 6.832, 5.068], [6.121, 7.017, 7.873], [9.487, 9.818, 2.152], [1.971, 6.04, 3.08], [3.128, 5.129, 0.762], [10.792, 8.687, 9.79], [0.416, 8.761, 2.319], [7.004, 5.826, 10.076], [1.931, 2.392, 6.588], [8.521, 7.801, 8.867], [5.399, 1.328, 9.371], [1.985, 1.901, 3.854], [10.834, 5.38, 3.525], [10.454, 9.163, 4.611], [1.004, 4.515, 7.647], [4.295, 2.946, 11.068], [6.549, 1.664, 1.944], [2.122, 10.03, 0.832], [4.214, 7.851, 5.522], [0.309, 4.464, 10.152], [4.394, 10.839, 7.871], [9.589, 5.73, 0.03], [3.299, 0.688, 1.931], [3.234, 0.442, 10.72], [2.567, 7.664, 1.147], [8.61, 3.789, 5.89], [8.053, 2.239, 11.131], [2.823, 10.136, 5.767], [8.07, 8.576, 0.317], [2.987, 2.267, 8.918], [9.309, 1.409, 1.909], [6.351, 5.099, 5.331], [0.922, 1.078, 0.635], [10.96, 3.617, 1.1], [0.337, 1.902, 8.701]], "Si": [[3.354, 1.861, 3.059], [8.005, 9.694, 1.459], [1.778, 1.668, 8.054], [10.187, 1.522, 8.045], [8.307, 3.95, 7.497], [2.303, 0.316, 0.716], [0.876, 5.758, 4.248], [10.497, 7.836, 5.539], [7.417, 6.517, 8.705], [6.26, 1.566, 3.524], [3.985, 1.709, 10.07], [10.947, 4.919, 0.216], [4.312, 4.015, 1.008], [2.029, 4.061, 6.5], [7.529, 4.207, 4.748], [7.949, 1.348, 1.099], [3.718, 9.158, 4.757], [10.148, 7.781, 8.603], [2.991, 10.246, 7.416], [2.023, 8.932, 2.028], [5.769, 0.342, 8.047], [0.801, 5.443, 8.946], [6.567, 10.029, 4.059], [10.758, 9.82, 3.152], [9.365, 6.082, 3.575], [2.103, 6.121, 1.465]]}}, "run_times": ["melt and quench on the learned potential PET-MAD-S 1.6 (with VASP's single points, to correct its pressure), 6 runs (100 to 102 atoms): 7,943 to 8,401 s each on 4 vCPUs (AMD EPYC).", "r²SCAN+rVV10 relaxation in VASP, 6 runs (100 to 102 atoms): 415 to 1,097 s each on 16 vCPUs (AMD EPYC, Intel Xeon).", "r²SCAN response to a field in VASP, 4 runs (100 to 102 atoms): 770 to 2,096 s each on 16 vCPUs (AMD EPYC, Intel Xeon).", "r²SCAN response to a field in VASP (again, by damped steps, as the Born charges had missed their sum rule), 2 runs (100 to 102 atoms): 2,697 to 2,838 s each on 16 vCPUs (AMD EPYC).", "r²SCAN+rVV10 force constants in VASP, 4 runs (100 to 102 atoms): 515 to 770 s each on 16 vCPUs (AMD EPYC).", "r²SCAN+rVV10 elastic constants in VASP, 6 runs (100 to 102 atoms): 848 to 1,138 s each on 16 vCPUs (AMD EPYC).", "HSE06 levels in VASP, 4 runs (100 to 102 atoms): 201 to 268 s each on 16 vCPUs (AMD EPYC, Intel Xeon).", "r²SCAN optical spectrum in VASP, 4 runs (100 to 102 atoms): 711 to 848 s each on 16 vCPUs (AMD EPYC)."]}